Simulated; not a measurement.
{"formula": "Rb2CrO3", "space_group": "C2/c", "property": "relaxed structure and formation energy", "method": {"name": "r²SCAN+U (U = 1 eV on Cr)", "program": "dft", "known_error": "On oxides and halides with a U in our tests, it missed measured formation enthalpies by 0.03 eV per atom and volumes by 1% on average. Its competing phases and elements may have used any of our builds. Put on one zero, their energies agreed within 0.13 meV per atom in nine of ten, but about one magnetic run in fifty ended in another state."}, "notes": ["A learned potential took the relaxation's first steps, and DFT finished it. No distortion of lower symmetry was looked for, except any that an order of spins or orbitals brings, so the crystal may be unstable against one.", "The hull is built from a list of measured and predicted phases of these elements, in the same method. Most of those were relaxed by a learned potential and then loosely by DFT, which in a few left the potential's cell as it was.", "The energies of the metals with a U, and of O₂, F₂ and Cl₂, each have a shift that is fitted to measured formation enthalpies.", "A label such as O1 counts that element's sites, in the structure's order.", "The formation energy is relative to bcc Rb, Cr's fitted energy and O₂'s fitted energy.", "In our tests on oxides, the gap in r²SCAN with a U missed measured ones by 0.5 eV on average, and was about as often too wide as too narrow.", "r²SCAN+U can choose the wrong magnetic order, or give one to a crystal that really has none."], "caution": "Some of these results are doubtful; see the notes after them.", "structure": {"cell": {"a": 10.313, "b": 7.317, "c": 5.432, "beta": 95.58}, "sites": [["Rb", "8f", 0.1617, 0.1451, 0.2248], ["Cr", "4e", 0, 0.5734, 0.25], ["O", "4e", 0, 0.8121, 0.25], ["O", "8f", 0.1156, 0.4648, 0.4748]], "relaxed_in": "r²SCAN+U (U = 1 eV on Cr)", "before_relaxation": {"source": "a calculated one from the Alexandria database", "space_group": "C2/c", "cell": {"a": 10.503, "b": 7.416, "c": 5.549, "beta": 96.14}, "sites": [["Rb", "8f", 0.1617, 0.1457, 0.2235], ["Cr", "4e", 0, 0.5733, 0.25], ["O", "4e", 0, 0.8137, 0.25], ["O", "8f", 0.1158, 0.464, 0.4773]]}}, "values": {"formation_energy_eV_per_atom": -1.991, "energy_above_hull_meV_per_atom": 12, "band_gap_eV": 1.79, "gap_is_direct": false, "least_direct_gap_eV": 1.82, "density_g_per_cm3": 4.41, "volume_Å3_per_atom": 17.0, "magnetic_order": "ferromagnetic", "kind_of_order_is_decided_in_this_method": false, "net_moment_μB_per_formula_unit": 2.0, "dimensions_of_bonding": 3, "is_polar": false, "nearest_neighbours_Å": {"Cr–O": 1.75, "Rb–O": 2.77}, "neighbours": {"Rb": "7 O at 2.77 to 3.46 Å and 4 Rb (1 at 3.37, 2 at 3.45 and 1 at 3.54 Å) [2 more O at 3.69 to 3.77 Å]", "Cr": "5 O (1 at 1.75, 2 at 1.81 and 2 at 2.02 Å)", "O1": "1 Cr at 1.75 Å and 6 Rb (2 at 2.95, 2 at 2.96 and 2 at 3.46 Å)", "O2": "2 Cr at 1.81 and 2.02 Å (99° apart) and 4 Rb at 2.77 to 3.18 Å"}, "shortest_distances_of_other_pairs_Å": {"Cr–Cr": 2.92, "Rb–Cr": 3.52}, "lowest_mixture_of_other_formulas": [{"formula": "Rb3CrO4", "space_group": "Pnma", "share_of_atoms": 0.5, "formation_energy_eV_per_atom": -1.977, "structure_is_from": "Alexandria"}, {"formula": "Rb6Cr2O7", "space_group": "P2_1/c", "share_of_atoms": 0.312, "formation_energy_eV_per_atom": -1.89, "structure_is_by_analogy": true}, {"formula": "RbCr3O5", "space_group": "C2/m", "share_of_atoms": 0.188, "formation_energy_eV_per_atom": -2.261, "structure_is_by_analogy": true}], "energy_above_that_mixture_meV_per_atom": 12}, "notes_on_the_results": {"notes": ["Through its 5 O, Cr shares edges with 2 Cr. That count leaves out Rb.", "The relaxed crystal is itself among the listed phases, one from Alexandria.", "The magnetic order is undecided, since the lowest states are too close to rank with confidence.", "Occupations of the d shells' natural orbitals, out of 1 for each spin, with U = 1 eV on Cr: Cr, majority 0.97 × 2, 0.42 × 2, 0.34 and minority 0.31, 0.30, 0.29, 0.17, 0.12.", "The electrons with a U may settle in several states, and this is the lowest that a search found in this cell.", "The band gap is indirect, from Γ to a point near k = (0.64, 0, 0.01). Both edges of the gap belong to the majority spin. The least direct gap within one spin lies at a point near k = (0.45, 0, 0.01). Here k is in the reciprocal axes of the conventional cell."]}, "run_times": {"relaxation_and_ground_state": ["The learned potential PET-OMat, first guess at the structure, which DFT may not use (12 atoms): 7 s on 4 vCPUs (Intel Xeon).", "r²SCAN+U single point, 11 runs (12 atoms): from 10 s (50 k-points, light settings) to 26 s (50 k-points, spin-polarised, light settings) on 4 vCPUs (Intel Xeon), summing to 2.9 min.", "r²SCAN+U single point, 14 runs (spin-polarised): from 8 s (24 atoms, 30 k-points, light settings) to 3.6 min (48 atoms, 60 k-points) on 16 vCPUs (Intel Xeon), summing to 8.0 min.", "r²SCAN+U search for the lowest filling of the orbitals, 2 runs (12 atoms, 12 k-points, spin-polarised, light settings): 11 s each on 4 vCPUs (Intel Xeon).", "r²SCAN+U relaxation, 2 runs (spin-polarised): 13 s (24 atoms, 36 k-points, 5 steps) and 15 s (12 atoms, 48 k-points, 6 steps) on 16 vCPUs.", "r²SCAN+U relaxation, 2 runs (12 atoms, 50 k-points): 17 s (5 steps) and 21 s (7 steps) on 4 vCPUs (Intel Xeon).", "r²SCAN+U single point with band energies, 2 runs (12 atoms, 192 k-points, spin-polarised): 19 s (bands at 79 k-points) and 33 s (bands at 23 k-points) on 16 vCPUs (Intel Xeon).", "Together these used 2.7 vCPU-hours."]}}